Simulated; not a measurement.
{"fragment": "MoI2", "formula": "MoI2", "face": "Mo(111)", "about": "Part of a network of reactions for the thermal atomic layer deposition of Mo on itself. The slab was cut from the crystal at rev-vdW-DF2's lattice (a = 3.149 Å), and is 9.7 Å thick, with its lowest 50% of atoms held. In rev-vdW-DF2 its surface energy is 8% above that of the lowest face that was tried, (110). In rev-vdW-DF2's tests of this slab with Cl, CO and an adatom, a finer k-mesh than the energies' moved an energy of adsorption by up to 0.03 eV (1.5%), a wider cell (where the site was the same) by 0.010 eV (0.6%), and more held layers by 0.06 eV (3.7%), where the percentages are of those energies' mean size.", "method": "Plane-wave PAW DFT. rev-vdW-DF2 made the structures and vibrations, from starts that learned potentials proposed, and r²SCAN+rVV10, optB88-vdW and RPBE are single points on those structures. optB88-vdW is close kin to rev-vdW-DF2, so their agreement shows little, and RPBE has no dispersion, so it binds large fragments too weakly. A star marks what is adsorbed. Each fragment is alone in its cell on a clean face, where a film that grows is crowded and rough. Energies are electronic, with no zero-point energy unless they say so. The slab is Mo84, with its lowest 42 atoms held, in a cell of 1.20 nm² by 25 Å, with a dipole correction. Its k-mesh is 2×2 shifted for structures and 3×3 shifted for energies, which are extrapolated from a Gaussian smearing of 0.2 eV. Each energy had a search for lower electronic states. rev-vdW-DF2's also tested for a magnet, and the other methods have spin only where it found one. Free molecules and solids were relaxed in rev-vdW-DF2 too, in cells and meshes of their own, and each method has one cutoff for them and the slab. Atoms count as bonded within 1.22 times the sum of their covalent radii plus 0.1 Å, and hollows of different stacking aren't told apart. Wavenumbers are with the slab held still, so by the reduced mass the stretch of a bond to one of its atoms is too low, by up to about half where that atom is much the lighter.", "search": "The learned potential PET-MAD relaxed 112 starts, which were made by docking it at random sites. It then tried 64 changes to the lowest. Another learned potential relaxed 144 more starts. DFT relaxed 5 of the proposed structures.", "known_errors": ["Against 9 binding energies of H, O and small molecules on Ru, Rh and Ir, derived from measurements, the mean absolute error was 0.33 eV (29% of the mean size) in rev-vdW-DF2, 0.49 (43%) in r²SCAN+rVV10, 0.33 (29%) in optB88-vdW and 0.29 (25%) in RPBE. In rev-vdW-DF2, all of them were too strong. RPBE's error is mostly that of NH₃ and two alkanes, which it binds too weakly or not at all. In rev-vdW-DF2, 7 differences between them of over 0.2 eV (0.61 on average) were 25% off, and 100% had the right sign. So rev-vdW-DF2 missed our pass mark (0.2 eV and 25%, with differences under 50% off and 85% right in sign). Trends between faces are barely tested. No measured case had a halogen, a precursor or a large ligand, or was on Mo or a compound.", "In all 26 whole reactions that were checked against tabulated enthalpies (of metal halides, carbonyls and RuO₄), all four methods put the way from the gaseous precursor to the film too far uphill, by a mean 1.6 to 1.9 eV a molecule (47% to 57% of the mean size). Their spread doesn't show this error, and how it's shared among the steps is unknown.", "A random 75 early fragments were searched again, about three times as hard and from another seed. In rev-vdW-DF2 that found a state over 0.1 eV lower (3% of a mean formation energy) in 6 of them, by at most 0.8 eV. The larger ones among them had had about 50 to 65 starts on PET-MAD, where later ones have 112."], "first_starts_that_became_something_else_on_PET-MAD": {"MoI* + I*": 12, "Mo* + 2 I*": 1}, "formation_energy_eV": {"reaction": "Mo(solid) + 2 HI(g) → MoI2* + H2(g)", "rev-vdW-DF2": -4.99, "r²SCAN+rVV10": -5.48, "optB88-vdW": -5.0, "RPBE": -3.99, "range": "1.49 eV, 31% of their mean size (0.49 eV without RPBE)", "signs": "agree"}, "in_rev-vdW-DF2": {"bonded": "Mo to 7 Mo; I to 3 Mo (×2)", "bonds_to_the_slab_Å": {"Mo1–Mo(s)": [2.42, 2.72, 2.73, 2.76, 2.99, 2.99, 3.01], "I2–Mo(s)": [2.88, 2.93, 3.37], "I3–Mo(s)": [2.88, 2.93, 3.36]}, "own_bonds_Å": {"Mo1–I2": 2.94, "Mo1–I3": 2.95}, "bader_charge_e": -0.8, "bader_charges_e": {"Mo1": 0.08, "I2": -0.44, "I3": -0.44}, "work_function_eV": {"clean": 4.27, "with_it": 4.17}, "d_band_centre_of_the_bonded_atoms_when_clean_eV": -0.15, "largest_move_of_a_slab_atom_Å": 0.13, "wavenumbers_cm-1": "41 48 49 50 103 108 126 157 210", "poses_and_their_eV_above_it_on_the_structures_mesh": [["Mo to 7 Mo; I to 3 Mo (×2)", 0.0], ["Mo to 7 Mo; I to 3 Mo (×2)", 0.04], ["Mo to 7 Mo; I to 3 Mo; I to 1 Mo", 0.09]], "structure_Å": "Mo1 0.00 0.00 0.85; I2 1.43 -2.23 2.14; I3 -2.42 1.08 2.14; Mo(s) 0.01 0.02 -1.57; Mo(s) 1.69 1.95 -0.66; Mo(s) -2.54 0.51 -0.68; Mo(s) 0.85 -2.43 -0.68; Mo(s) -0.83 2.49 0.11; Mo(s) 2.58 -0.46 0.11; Mo(s) -1.74 -1.99 0.06; Mo(s) 1.68 -4.85 0.04; Mo(s) -5.05 1.01 0.05"}, "run_times": ["a search for a fragment's poses with the learned potential PET-MAD (87 atoms): 473 s on 16 vCPUs (Intel Xeon).", "relaxations with a learned potential, and not DFT (87 atoms): 17 s on one shared H100.", "rev-vdW-DF2 relaxation of a slab, 6 runs (84 to 87 atoms): 71 to 1,145 s each on 16 vCPUs (AMD EPYC, Intel Xeon).", "rev-vdW-DF2 single point on a slab, with a search for lower electronic states, 4 runs (84 to 87 atoms): 55 to 929 s each on 16 vCPUs (AMD EPYC, Intel Xeon).", "r²SCAN+rVV10 single point on a slab, with a search for lower electronic states, 2 runs (84 to 87 atoms): 183 to 801 s each on 16 vCPUs (AMD EPYC, Intel Xeon).", "optB88-vdW single point on a slab, with a search for lower electronic states, 2 runs (84 to 87 atoms): 80 to 81 s each on 16 vCPUs (AMD EPYC, Intel Xeon).", "RPBE single point on a slab, with a search for lower electronic states, 2 runs (84 to 87 atoms): 153 to 168 s each on 16 vCPUs (Intel Xeon).", "rev-vdW-DF2 force constants of an adsorbate by finite differences in the DFT code (87 atoms): 404 s on 16 vCPUs (AMD EPYC)."]}